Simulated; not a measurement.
{"formula": "ZrO2", "space_group": "P2_1/c", "property": "phonon spectrum", "method": {"name": "harmonic phonons by finite displacements in r²SCAN", "program": "The DFT code for the forces and phonopy 4.13 for the interpolation, with our own scripts for the force constants and sums", "known_error": "In our tests of r²SCAN on insulators without moments, the highest optical frequency at Γ, without any longitudinal shift, was typically 1.3% from the measured one (91 crystals) and the entropy at 298 K 1.2% (62), with nine in ten within about 6 and 4%, but one soft polar mode was 30% too low."}, "notes": ["The force constants are from frozen waves at 10 distinct wavevectors, on a superlattice that is at least 10 Å across.", "The LO–TO splitting is from Born charges and ε∞ found by perturbation theory with r²SCAN.", "The optical frequencies at Γ are without the shift of the longitudinal modes.", "The sums over the modes are given whether or not the crystal survives to each temperature, and leave out anharmonicity and thermal expansion.", "An instability between the calculated wavevectors could be missed, as could a weak one to a uniform strain.", "The Debye temperature is that of a Debye spectrum with the same mean frequency, and can lie far from the usual one, which rests on the sound waves.", "The dispersion's lines are in the reciprocal axes of the conventional cell, and run from Γ up to the wave that doubles the primitive cell. A point with * is interpolated, which is least sure for the lowest branches, and can make a real mode imaginary. At ζ = 0 the longitudinal modes have their shift for that direction.", "Wavevectors q are in the reciprocal axes of the conventional cell.", "The remaining notes are on the crystal's structure and ground state.", "The gap in r²SCAN is typically 20 to 30% too narrow, by our tests."], "caution": "The crystal's structure or ground state is in some doubt; see the notes after the results.", "values": {"has_imaginary_modes": false, "highest_frequency_cm-1": 803, "optical_frequencies_at_gamma_cm-1": [102, 171, 174, 175, 186, 218, 221, 242, 252, 296, 302, 310, 321, 328, 338, 340, 344, 377, 379, 393, 406, 467, 476, 480, 491, 534, 545, 565, 602, 626, 637, 713, 748], "highest_longitudinal_frequency_at_gamma_cm-1": 803, "frequencies_at_zone_boundary_cm-1": {"q = (0, 0, 1/2)": [100, 100, 128, 128, 178, 178, 201, 201, 234, 234, 264, 264, 286, 286, 311, 311, 328, 328, 366, 366, 401, 401, 449, 449, 454, 454, 483, 483, 560, 560, 614, 614, 652, 652, 729, 729], "q = (1/2, 0, 0)": [102, 122, 134, 135, 138, 167, 181, 214, 239, 245, 246, 263, 265, 272, 302, 310, 324, 329, 334, 346, 376, 409, 410, 440, 450, 484, 510, 532, 552, 554, 555, 603, 631, 654, 761, 799], "q = (0, 1/2, 0)": [112, 112, 134, 134, 188, 188, 220, 220, 235, 235, 255, 255, 284, 284, 296, 296, 333, 333, 340, 340, 377, 377, 456, 456, 466, 466, 498, 498, 537, 537, 570, 570, 707, 707, 750, 750], "q = (1/2, 1/2, 0)": [117, 117, 144, 144, 163, 163, 197, 197, 250, 250, 259, 259, 297, 297, 305, 305, 335, 335, 353, 353, 398, 398, 442, 442, 472, 472, 507, 507, 538, 538, 545, 545, 708, 708, 721, 721], "q = (1/2, 1/2, 1/2)": [119, 119, 148, 148, 154, 154, 180, 180, 239, 239, 249, 249, 302, 302, 326, 326, 369, 369, 382, 382, 442, 442, 461, 461, 467, 467, 501, 501, 507, 507, 532, 532, 693, 693, 714, 714], "q = (0, 1/2, 1/2)": [136, 136, 164, 164, 166, 166, 225, 225, 229, 229, 243, 243, 275, 275, 300, 300, 358, 358, 373, 373, 429, 429, 436, 436, 475, 475, 478, 478, 545, 545, 546, 546, 689, 689, 737, 737], "q = (1/2, 0, 1/2)": [136, 136, 149, 149, 172, 172, 213, 213, 228, 228, 245, 245, 294, 294, 318, 318, 330, 330, 376, 376, 392, 392, 446, 446, 456, 456, 505, 505, 531, 531, 579, 579, 637, 637, 770, 770]}, "dispersion_cm-1": {"(ζ, 0, 0)": {"ζ = 0": [0, 0, 0, 102, 171, 174, 175, 186, 221, 229, 242, 252, 296, 302, 321, 328, 338, 340, 343, 377, 379, 393, 406, 433, 467, 476, 491, 534, 545, 565, 602, 622, 626, 637, 748, 800], "ζ = 1/4*": [57, 74, 108, 132, 162, 166, 172, 199, 204, 235, 250, 260, 285, 303, 313, 321, 324, 330, 341, 366, 379, 398, 401, 433, 461, 477, 508, 531, 550, 554, 579, 615, 627, 648, 755, 799], "ζ = 1/2": [102, 122, 134, 135, 138, 167, 181, 214, 239, 245, 246, 263, 265, 272, 302, 310, 324, 329, 334, 346, 376, 409, 410, 440, 450, 484, 510, 532, 552, 554, 555, 603, 631, 654, 761, 799]}, "(0, ζ, 0)": {"ζ = 0": [0, 0, 0, 102, 171, 174, 176, 186, 218, 221, 242, 272, 296, 302, 310, 321, 328, 340, 344, 359, 377, 379, 406, 457, 467, 480, 491, 534, 545, 545, 602, 626, 637, 713, 748, 756], "ζ = 1/4*": [62, 73, 123, 130, 160, 182, 192, 196, 212, 242, 249, 270, 290, 299, 305, 318, 331, 334, 341, 347, 376, 379, 411, 463, 464, 473, 502, 526, 533, 548, 577, 591, 681, 712, 750, 752], "ζ = 1/2": [112, 112, 134, 134, 188, 188, 220, 220, 235, 235, 255, 255, 284, 284, 296, 296, 333, 333, 340, 340, 377, 377, 456, 456, 466, 466, 498, 498, 537, 537, 570, 570, 707, 707, 750, 750]}, "(0, 0, ζ)": {"ζ = 0": [0, 0, 0, 102, 171, 174, 175, 186, 221, 221, 242, 252, 296, 302, 314, 321, 328, 338, 340, 377, 379, 388, 393, 467, 475, 476, 491, 534, 545, 565, 602, 626, 637, 669, 716, 748], "ζ = 1/4*": [59, 59, 111, 145, 156, 161, 182, 188, 227, 244, 245, 259, 298, 304, 309, 318, 325, 343, 352, 374, 376, 387, 403, 460, 466, 477, 485, 516, 552, 564, 605, 623, 641, 664, 719, 742], "ζ = 1/2": [100, 100, 128, 128, 178, 178, 201, 201, 234, 234, 264, 264, 286, 286, 311, 311, 328, 328, 366, 366, 401, 401, 449, 449, 454, 454, 483, 483, 560, 560, 614, 614, 652, 652, 729, 729]}}, "density_of_states": {"bin_width_cm-1": 50, "percent_of_modes": [0, 2, 8, 10, 9, 10, 11, 10, 6, 8, 9, 5, 2, 4, 4, 2, 0]}, "mean_frequency_cm-1": 375, "mean_frequency_by_element_cm-1": {"Zr": 233, "O": 446}, "debye_temperature_of_the_mean_frequency_K": 719, "widest_gap_cm-1": 0, "zero_point_energy_meV_per_atom": 69.7, "vibrational_free_energy_meV_per_atom": {"50 K": 70, "100 K": 69, "200 K": 62, "298 K": 48, "600 K": -31, "1000 K": -190}, "vibrational_entropy_J_per_K_mol_atoms": {"50 K": 0.6, "100 K": 3.2, "200 K": 10.3, "298 K": 17.0, "600 K": 31.9, "1000 K": 44.0}, "isochoric_heat_capacity_J_per_K_mol_atoms": {"50 K": 1.7, "100 K": 6.4, "200 K": 14.5, "298 K": 18.8, "600 K": 23.1, "1000 K": 24.2}, "isochoric_specific_heat_at_298_K_J_per_g_K": 0.457, "mean_on_site_force_constant_N_per_m": {"Zr": 356, "O": 212}, "rms_displacement_along_one_axis_at_298_K_Å": {"Zr": 0.054, "O": 0.073}, "rms_displacement_along_one_axis_at_0_K_Å": {"Zr": 0.031, "O": 0.054}, "rms_displacement_by_axis_at_298_K_Å": {"Zr": {"a": 0.056, "b": 0.054, "c": 0.055}, "O": {"a": 0.072, "b": 0.075, "c": 0.074}}}, "measured": ["The measured heat capacity is 18.73 J/(K·mol of atoms), at 298.15 K (quoted by the CRC Handbook of Chemistry and Physics, 2000).", "The measured standard entropy is 16.8 J/(K·mol of atoms), at 298.15 K (quoted by the CRC Handbook of Chemistry and Physics, 2000).", "A measured heat capacity is at constant pressure, and so tends to lie above one at constant volume. It also includes any share of the spins and of the conduction electrons.", "A measured entropy includes any share of the spins and of the conduction electrons, and what expansion adds, which a value at a fixed volume leaves out.", "Measured: heat capacity 55.5 J/(mol K) (298 K, unstabilized).", "Measured: heat capacity 56.1 J/(mol K) (baddeleyite, 298 K).", "Measured: heat capacity 13.43 cal/(mol K) (α, monoclinic, single crystal, 298.15 K).", "Measured: highest zone-centre phonon 753 cm⁻¹ (monoclinic, powder, Raman spectroscopy).", "Measured: highest zone-centre phonon 757 cm⁻¹ (monoclinic, highest Raman-active mode, Raman spectroscopy).", "Measured: standard entropy 50.4 J/(mol K) (baddeleyite).", "Measured: standard entropy 12.03 cal/(mol K), or 16.78 J/(K·mol of atoms) (α, 298 K).", "Measured on ZrO2 (fluorite, Fm-3m): zone-centre LO phonon 680 cm⁻¹."], "structure": {"cell": {"a": 5.154, "b": 5.226, "c": 5.331, "beta": 99.41}, "sites": [["Zr", "4e", 0.2239, 0.0421, 0.2903], ["O", "4e", 0.0503, 0.7573, 0.0222], ["O", "4e", 0.4311, 0.1671, 0.6554]], "relaxed_in": "r²SCAN", "starting_structure": "a calculated one from the Open Quantum Materials Database"}, "ground_state": {"method": "r²SCAN", "program": "dft", "energy_above_hull_meV_per_atom": 0, "magnetic_order": "none"}, "notes_on_the_results": {"notes": ["The zone's boundary is listed only where a wave doubles the cell. The softest mode there has 85% of its kinetic energy on Zr and 15% on O. Zr moves furthest.", "The spectrum has no gap wider than 6 cm⁻¹.", "The remaining notes are on the crystal's structure and ground state.", "The crystal's relaxation moved far from the starting structure."]}, "run_times": {"this_property": ["r²SCAN single point, 19 runs (12 atoms, 128 k-points): 5 to 11 s each on 4 vCPUs (AMD EPYC), summing to 2.9 min.", "r²SCAN single point, 99 runs: from 6 s (24 atoms, 64 k-points) to 46 s (48 atoms, 32 k-points) on 16 vCPUs, summing to 28 min.", "r²SCAN DFPT permittivity and Born charges with their ground state (12 atoms, 72 k-points, further k-points of its own for the field's response): 11 s on 16 vCPUs (AMD EPYC).", "phonopy, phonon spectrum and thermal properties from given force constants (12 atoms): 5 s on 4 vCPUs (AMD EPYC).", "phonopy, phonon density of states from given force constants (12 atoms): 2 s on 4 vCPUs (AMD EPYC).", "phonopy, phonon dispersion from given force constants (12 atoms): 2 s on 4 vCPUs (AMD EPYC).", "Together these used 7.8 vCPU-hours."]}}